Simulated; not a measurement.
{"series": "NH₂ on the dangling bonds in a stack of Al₂O₃ on As-terminated GaAs(001)", "what_changes": "the site", "about": "These values are gathered from the members' own records, and the series may have further members that aren't given here. A pair of members is compared in the methods that have both. The methods disagree on it if two put it in opposite orders, each by more than any stated margin, and it's otherwise too close to tell if one is within that margin. Signs are counted likewise. A percentage is null where the mean size is within the margin. Agreement between methods doesn't show that they're right.", "quantities": [{"quantity": "the binding energy against the free atoms or radicals, in eV, with the Fermi level at mid-gap in GaAs", "methods_and_checks": ["Plane-wave PAW DFT, with waves that fade out about a cutoff of 510 eV and end at 561, the one k-point (¼, ¼, ¼) and 0.01 eV of Gaussian smearing. The meta-GGA r²SCAN and the screened hybrid HSE06 each relaxed all the atoms, at a fixed lattice. The learned potential PET-MAD proposed the forms. Each defect is in its lowest held charge, and a group such as OH is whole unless a note says otherwise. A layer's band edges are calculated apart, in the same functional on a k-mesh, and lined up by the potential at its inner atoms. They are the bulk material's, and lack a thin layer's confinement, though a monolayer's are those of the lone sheet. A crystal's have r²SCAN's shift from spin–orbit coupling, which nothing else has, and a glass's lie in the tails of its bands. Against 10 measured activation energies of H₂'s reaction with dangling bonds and of the H's loss, with zero-point terms, HSE06 was 0.35 eV off on average (16% of their size). That missed our marks, but beat predicting no change between like cases. The others' mean misses were: HISS 0.36 eV (17%), r²SCAN 0.39 eV (18%). At the Si and Ge of a channel, its barriers counted from H₂ in the gas were on average 0.33 eV too low (21%), and its energies to free an H atom 0.48 eV too high (18%). Some of the measured barriers count from H₂ dissolved in the oxide, which could move that first error by 0.1 eV (6%) either way. Those are all in Si, SiGe, SiC or SiO₂, and no other material's, passivant's or step's energy was checked. r²SCAN's anharmonic X–H stretches were on average 2.6% from 12 measured ones, some of them on free surfaces. That failed our check, as it did no better between like cases than predicting no change. Against 10 measured levels of dangling bonds at Si and SiC under SiO₂, HSE06 was 0.58 eV off on average (28% of the gap). That failed our check, as it did no better between like cases than predicting no change. On Si its +1/0 levels were on average 0.31 eV too low (28%), and its 0/−1 levels 0.13 eV too high (12%). On SiC those of a C adatom over a second-layer C, which may not be the measured centre, were 2.01 eV too high (62%). Against 46 measured levels of main-group defects in bulk crystals, placed in the middle of such stacks' channels, HSE06 gave a value for 43, and was 0.13 eV off on average (7% of the gap). That missed our marks, but beat predicting no change between like cases. Against 24 measured levels of transition metals placed likewise, HSE06 was 0.18 eV off on average (13% of the gap). That passed our check. Against 9 measured levels in insulators, which are less surely assigned, HSE06 gave a value for 7, and was 0.54 eV off on average (8% of the insulator's calculated gap), mostly too low. That missed our marks, but beat predicting no change between like cases. Against 36 measured valence offsets at insulators, HSE06 was 0.73 eV off on average (36% of their size), mostly too low. That missed our marks, but beat predicting no change between like cases. HSE06's isotropic hyperfine couplings were a median of 22% from 9 measured ones. That missed our marks, but beat predicting no change between like cases. For Al₂O₃ on As-terminated GaAs(001), the HSE06 barrier for holes from GaAs into amorphous Al₂O₃, as a mean over its interfaces, is 1.01 eV (36%) over the median of 3 laboratories' measurements, which span 0.7 eV. For Al₂O₃ on As-terminated GaAs(001), the HSE06 barrier for electrons from the valence edge of GaAs into amorphous Al₂O₃, as a mean over its interfaces, is 1.87 eV (54%) under the median of 2 laboratories' measurements. On Al₂O₃ on As-terminated GaAs(001): Its faces' As was allowed to bond to the film's metal but not to O, which sets a large dipole. Eight As atoms there are threefold. In HSE06 the film's bands, and probably its defects' levels with them, lie 1.0 eV lower against the channel than on a cation-terminated (001) face, and the barrier for electrons is 0.4 eV in place of 1.4. Measured barriers are nearer the latter."], "members": [{"member": "a dangling bond on As, backed by two Ga and one Al, at H107, 1.0 Å into the GaAs from interface 2, the lower As-terminated (001) face of GaAs under Al₂O₃", "note": "At mid-gap HSE06 has the charge +1 when bare, and 0 with the passivant. The stack was built round an H atom at this site, so a larger passivant may have less room than one that was there as the insulator grew. In HSE06 the passivant isn't only a cap, as it also bonds to other atoms: in charge +2 and +1, Ga11; in charge 0, Al184. Such a charge's energies aren't those of one bond. With the passivant: In HSE06 these atoms have left their sites in the clean stack, by up to 1.6 Å: in charge +2 and +1, As3. The energies and levels of such a charge include that rearrangement.", "HSE06": 2.33, "HISS": 2.49, "r²SCAN": 2.57}, {"member": "a dangling bond on As, backed by two Ga and one As, at H108, 1.2 Å into the GaAs from interface 2, the lower As-terminated (001) face of GaAs under Al₂O₃", "note": "At mid-gap HSE06 has the charge −1 when bare, and 0 with the passivant. The stack was built round an H atom at this site, so a larger passivant may have less room than one that was there as the insulator grew. In HSE06 the passivant isn't only a cap, as it also bonds to other atoms: in charge 0, Ga13; in charge −1 and −2, Al179. Such a charge's energies aren't those of one bond. With the passivant: In charge 0 the atoms ended in different forms in HSE06 and r²SCAN, so part of their difference is one of structure.", "HSE06": 1.79, "HISS": 1.8, "r²SCAN": 1.79}, {"member": "a dangling bond on As, backed by two Ga, at H106, 0.7 Å into the GaAs from interface 1, the upper As-terminated (001) face of GaAs under Al₂O₃", "note": "At mid-gap HSE06 has the charge +1 when bare, and 0 with the passivant. The stack was built round an H atom at this site, so a larger passivant may have less room than one that was there as the insulator grew. In HSE06 the passivant isn't only a cap, as it also bonds to other atoms: in charge 0, Al234. Such a charge's energies aren't those of one bond. With the passivant: In r²SCAN charge 0 lies 0.91 eV lower, by its relaxation alone, once the defect has moved to a site nearby, which isn't counted here.", "HSE06": 2.27, "HISS": 2.32, "r²SCAN": 2.46}], "agreement": {"margin": 0.05, "all methods": {"on_each_member's_sign": {"agree": 3, "disagree": 0}, "on_each_pair's_order": {"agree": 3, "disagree": 0}}, "HISS against HSE06": {"on_each_member's_sign": {"agree": 3, "disagree": 0}, "on_each_pair's_order": {"agree": 3, "disagree": 0}, "mean_difference": 0.0733, "mean_absolute_difference_as_percent_of_the_mean_size": 3.4, "mean_absolute_difference_in_changes_between_members_as_percent_of_their_mean_size": 27.8}, "r²SCAN against HSE06": {"on_each_member's_sign": {"agree": 3, "disagree": 0}, "on_each_pair's_order": {"agree": 3, "disagree": 0}, "mean_difference": 0.143, "mean_absolute_difference_as_percent_of_the_mean_size": 6.7, "mean_absolute_difference_in_changes_between_members_as_percent_of_their_mean_size": 44.4}}}, {"quantity": "the energy that passivation takes up, in eV, with atoms exchanged with their elements and the Fermi level at mid-gap in GaAs", "methods_and_checks": ["Plane-wave PAW DFT, with waves that fade out about a cutoff of 510 eV and end at 561, the one k-point (¼, ¼, ¼) and 0.01 eV of Gaussian smearing. The meta-GGA r²SCAN and the screened hybrid HSE06 each relaxed all the atoms, at a fixed lattice. The learned potential PET-MAD proposed the forms. Each defect is in its lowest held charge, and a group such as OH is whole unless a note says otherwise. A layer's band edges are calculated apart, in the same functional on a k-mesh, and lined up by the potential at its inner atoms. They are the bulk material's, and lack a thin layer's confinement, though a monolayer's are those of the lone sheet. A crystal's have r²SCAN's shift from spin–orbit coupling, which nothing else has, and a glass's lie in the tails of its bands. Against 10 measured activation energies of H₂'s reaction with dangling bonds and of the H's loss, with zero-point terms, HSE06 was 0.35 eV off on average (16% of their size). That missed our marks, but beat predicting no change between like cases. The others' mean misses were: HISS 0.36 eV (17%), r²SCAN 0.39 eV (18%). At the Si and Ge of a channel, its barriers counted from H₂ in the gas were on average 0.33 eV too low (21%), and its energies to free an H atom 0.48 eV too high (18%). Some of the measured barriers count from H₂ dissolved in the oxide, which could move that first error by 0.1 eV (6%) either way. Those are all in Si, SiGe, SiC or SiO₂, and no other material's, passivant's or step's energy was checked. r²SCAN's anharmonic X–H stretches were on average 2.6% from 12 measured ones, some of them on free surfaces. That failed our check, as it did no better between like cases than predicting no change. Against 10 measured levels of dangling bonds at Si and SiC under SiO₂, HSE06 was 0.58 eV off on average (28% of the gap). That failed our check, as it did no better between like cases than predicting no change. On Si its +1/0 levels were on average 0.31 eV too low (28%), and its 0/−1 levels 0.13 eV too high (12%). On SiC those of a C adatom over a second-layer C, which may not be the measured centre, were 2.01 eV too high (62%). Against 46 measured levels of main-group defects in bulk crystals, placed in the middle of such stacks' channels, HSE06 gave a value for 43, and was 0.13 eV off on average (7% of the gap). That missed our marks, but beat predicting no change between like cases. Against 24 measured levels of transition metals placed likewise, HSE06 was 0.18 eV off on average (13% of the gap). That passed our check. Against 9 measured levels in insulators, which are less surely assigned, HSE06 gave a value for 7, and was 0.54 eV off on average (8% of the insulator's calculated gap), mostly too low. That missed our marks, but beat predicting no change between like cases. Against 36 measured valence offsets at insulators, HSE06 was 0.73 eV off on average (36% of their size), mostly too low. That missed our marks, but beat predicting no change between like cases. HSE06's isotropic hyperfine couplings were a median of 22% from 9 measured ones. That missed our marks, but beat predicting no change between like cases. For Al₂O₃ on As-terminated GaAs(001), the HSE06 barrier for holes from GaAs into amorphous Al₂O₃, as a mean over its interfaces, is 1.01 eV (36%) over the median of 3 laboratories' measurements, which span 0.7 eV. For Al₂O₃ on As-terminated GaAs(001), the HSE06 barrier for electrons from the valence edge of GaAs into amorphous Al₂O₃, as a mean over its interfaces, is 1.87 eV (54%) under the median of 2 laboratories' measurements. On Al₂O₃ on As-terminated GaAs(001): Its faces' As was allowed to bond to the film's metal but not to O, which sets a large dipole. Eight As atoms there are threefold. In HSE06 the film's bands, and probably its defects' levels with them, lie 1.0 eV lower against the channel than on a cation-terminated (001) face, and the barrier for electrons is 0.4 eV in place of 1.4. Measured barriers are nearer the latter."], "members": [{"member": "a dangling bond on As, backed by two Ga and one Al, at H107, 1.0 Å into the GaAs from interface 2, the lower As-terminated (001) face of GaAs under Al₂O₃", "note": "At mid-gap HSE06 has the charge +1 when bare, and 0 with the passivant. The stack was built round an H atom at this site, so a larger passivant may have less room than one that was there as the insulator grew. In HSE06 the passivant isn't only a cap, as it also bonds to other atoms: in charge +2 and +1, Ga11; in charge 0, Al184. Such a charge's energies aren't those of one bond. With the passivant: In HSE06 these atoms have left their sites in the clean stack, by up to 1.6 Å: in charge +2 and +1, As3. The energies and levels of such a charge include that rearrangement.", "HSE06": -0.85, "HISS": -1.13, "r²SCAN": -1.09}, {"member": "a dangling bond on As, backed by two Ga and one As, at H108, 1.2 Å into the GaAs from interface 2, the lower As-terminated (001) face of GaAs under Al₂O₃", "note": "At mid-gap HSE06 has the charge −1 when bare, and 0 with the passivant. The stack was built round an H atom at this site, so a larger passivant may have less room than one that was there as the insulator grew. In HSE06 the passivant isn't only a cap, as it also bonds to other atoms: in charge 0, Ga13; in charge −1 and −2, Al179. Such a charge's energies aren't those of one bond. With the passivant: In charge 0 the atoms ended in different forms in HSE06 and r²SCAN, so part of their difference is one of structure.", "HSE06": -0.31, "HISS": -0.45, "r²SCAN": -0.3}, {"member": "a dangling bond on As, backed by two Ga, at H106, 0.7 Å into the GaAs from interface 1, the upper As-terminated (001) face of GaAs under Al₂O₃", "note": "At mid-gap HSE06 has the charge +1 when bare, and 0 with the passivant. The stack was built round an H atom at this site, so a larger passivant may have less room than one that was there as the insulator grew. In HSE06 the passivant isn't only a cap, as it also bonds to other atoms: in charge 0, Al234. Such a charge's energies aren't those of one bond. With the passivant: In r²SCAN charge 0 lies 0.91 eV lower, by its relaxation alone, once the defect has moved to a site nearby, which isn't counted here.", "HSE06": -0.79, "HISS": -0.97, "r²SCAN": -0.98}], "agreement": {"margin": 0.05, "all methods": {"on_each_member's_sign": {"agree": 3, "disagree": 0}, "on_each_pair's_order": {"agree": 3, "disagree": 0}}, "HISS against HSE06": {"on_each_member's_sign": {"agree": 3, "disagree": 0}, "on_each_pair's_order": {"agree": 3, "disagree": 0}, "mean_difference": -0.2, "mean_absolute_difference_as_percent_of_the_mean_size": 30.8, "mean_absolute_difference_in_changes_between_members_as_percent_of_their_mean_size": 25.9}, "r²SCAN against HSE06": {"on_each_member's_sign": {"agree": 3, "disagree": 0}, "on_each_pair's_order": {"agree": 3, "disagree": 0}, "mean_difference": -0.14, "mean_absolute_difference_as_percent_of_the_mean_size": 22.6, "mean_absolute_difference_in_changes_between_members_as_percent_of_their_mean_size": 46.3}}}]}